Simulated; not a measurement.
{"material": "amorphous SiO₂/largely crystalline HfO₂ with an oxide layer of 50% Mg and 50% Sc", "family": "dipole layers between amorphous silica and largely crystalline hafnia", "design": {"dopant": "Sc", "codopant": "Mg", "share": 50}, "added_cations_1e14_per_cm2": {"Mg": 3.63, "Sc": 3.63}, "method": "Learned potentials made this structure. NEP89 quenched the two films, and PET-MAD relaxed them, and then, with every mass set to 25 u, melted the middle of the stack at 5000 K, held it at 3200 K for 4.5 ps, cooled it to 1400 K in 9 ps and then to 100 K, and relaxed it. r²SCAN at 500 eV (PAW, Γ point, dipole correction) then relaxed it for up to 12 steps, towards 0.12 eV/Å. Atoms tagged 0 stayed where the potentials put them, and those tagged 2 moved as one body. The undoped stacks' and crystalline oxides' values were calculated beforehand in the DFT code, with the same PAW files. A threshold shift is the vacuum step of a blank, which is the same stack with a layer of HfO₂, less this stack's.", "check_against_measurements": "This method missed its check: for six elements, differences between mean shifts were 0.32 V off, where 0.25 was allowed and predicting no change gives 0.44. That supports a large change's direction, and not its size. The other quantities are unchecked. Measured with Sc alone, in other stacks: −0.05 V for a whole film of its oxide, with fixed charge taken out (Adachi et al., ECS Transactions 11(4), 157, 2007).", "limits": "There is no silicon channel, gate metal or fixed charge, and the layer was put at the interface by hand. The potentials have no explicit long-range electrostatics. PET-MAD's energies favour large dipoles more than r²SCAN's do, so it probably exaggerates differences between layers. The slab's free faces can set its gap. The melt's height is fixed by an assumed volume for each oxide, which the added thickness mostly repeats.", "note": "This is one small glass. Its step scatters from glass to glass by 0.6 to 1.2 V, depending on the layer, so only the mean of many is a prediction. A state's shares are as the DFT code divides it among the atoms, and another division would give other shares.", "zero_of_the_shifts": "The blank only adds HfO₂ to HfO₂, which should shift nothing, yet its vacuum step lies 0.26 ± 0.05 V from that of the stack with no layer, for an unknown cause. So the zero of these shifts is unsure by about that much, and those from the blank were mostly more negative than the measured ones.", "threshold_shift_of_all_cells_V": {"mean": -0.277, "standard_error": 0.072, "cells": 128, "mean_from_the_stack_with_no_layer": -0.012}, "r2SCAN": {"vacuum_step_hafnia_less_silica_eV": -1.949, "slab_gap_eV": 3.506, "highest_filled_state_shares": {"O": 0.93, "Si": 0.05, "Hf": 0.0, "Sc": 0.0, "Mg": 0.02}, "lowest_empty_state_shares": {"O": 0.39, "Si": 0.0, "Hf": 0.61, "Sc": 0.0, "Mg": 0.0}, "threshold_shift_V": 0.683, "largest_force_left_eV_per_angstrom": 0.067, "dopants": {"Mg": {"effective_coordination_number": 4.21, "oxygen_bond_angstrom": 2.039, "share_of_its_oxygens_on_Si": 0.56, "share_of_its_oxygens_on_Hf": 0.56}, "Sc": {"effective_coordination_number": 4.7, "oxygen_bond_angstrom": 2.082, "share_of_its_oxygens_on_Si": 0.81, "share_of_its_oxygens_on_Hf": 0.25}}, "Si_O_Si_bridges": 38, "oxygens_on_one_Si": 20, "O_O_bonds": 0}, "structure_from_the_learned_potentials": {"cell_angstrom": [10.5, 10.5, 28.0], "elements": "O O Si O O O O O O Si Si O Si Si Si O O O Si O O O Si O O O Si Si O O Si O O O Si O Si O O Si O O O O O Si O Si O Si Si O O Si Si Si O O O O O Si O O O O Si Si O O O O Hf O O Hf Hf O O Hf O O O Hf O O O O O O O O O Hf O O O Hf Hf O O Hf O Hf O O Hf O Hf O Hf O O O Hf O Hf Hf O O O O O Hf Hf O Hf Hf Hf Hf O O O O O O Hf O O O O Hf O O Sc O O Mg Sc Mg Mg O O O O Mg O O O Sc O Sc", "tags": "011110111000001011111011111000010110111000100010011000110110111011010101211221211111222112112222112221111222212121111222221121121111112211222222111111111111111111", "positions_angstrom": [[4.499, 5.243, 7.944], [10.153, 2.206, 12.006], [3.886, 5.221, 15.474], [5.2, 9.098, 15.355], [4.493, 8.008, 12.459], [5.368, 9.921, 7.773], [5.357, 4.551, 15.383], [9.48, 0.477, 10.032], [0.451, 6.839, 9.152], [0.792, 3.009, 8.594], [7.914, 2.068, 6.32], [8.447, 5.785, 8.453], [2.76, 0.124, 5.579], [0.438, 2.083, 5.809], [9.394, 6.716, 9.447], [2.792, 8.955, 5.166], [6.927, 2.089, 14.399], [8.874, 8.321, 9.485], [8.226, 2.207, 15.356], [9.1, 6.111, 10.973], [1.67, 1.568, 14.029], [0.823, 3.657, 5.425], [5.134, 6.666, 11.841], [5.948, 1.265, 9.751], [8.458, 9.416, 11.844], [7.895, 2.495, 10.869], [2.562, 3.163, 11.005], [3.788, 9.513, 7.967], [1.086, 4.467, 7.875], [6.609, 2.054, 5.315], [2.963, 7.455, 5.997], [4.722, 6.377, 10.276], [4.731, 3.863, 5.689], [3.603, 4.103, 10.25], [4.76, 4.931, 9.513], [4.02, 1.155, 5.161], [1.009, 8.919, 12.56], [0.422, 8.97, 11.037], [6.734, 6.913, 11.759], [8.201, 5.135, 6.996], [9.337, 1.757, 5.566], [6.716, 5.608, 6.427], [1.802, 2.526, 9.733], [8.079, 3.522, 7.024], [2.84, 0.066, 7.199], [6.01, 0.874, 8.189], [6.088, 4.007, 9.706], [5.057, 2.26, 5.847], [9.622, 5.495, 6.226], [9.393, 2.035, 10.593], [6.328, 2.629, 10.586], [3.342, 8.028, 7.474], [1.396, 0.926, 5.119], [5.08, 5.308, 6.414], [2.873, 0.941, 13.07], [8.118, 6.283, 12.238], [7.493, 1.018, 7.51], [3.104, 1.861, 11.802], [2.67, 4.271, 14.944], [1.676, 6.366, 6.014], [1.731, 7.559, 12.953], [8.706, 8.969, 13.384], [9.886, 3.019, 9.399], [4.261, 6.503, 5.616], [3.247, 9.394, 9.472], [7.831, 5.035, 13.249], [0.707, 5.04, 6.363], [9.374, 9.449, 10.52], [0.707, 1.94, 7.391], [1.76, 4.049, 12.122], [5.08, 1.998, 7.46], [5.628, 2.761, 12.01], [9.185, 4.664, 21.342], [5.958, 2.344, 18.88], [4.04, 2.782, 17.29], [3.934, 2.078, 22.447], [7.434, 2.078, 22.449], [3.938, 10.499, 17.348], [5.683, 6.027, 22.822], [0.665, 0.368, 15.401], [2.084, 10.072, 19.217], [2.255, 9.946, 12.707], [9.337, 7.344, 18.787], [8.933, 8.764, 17.43], [0.43, 8.801, 21.066], [9.186, 3.222, 22.871], [3.933, 8.8, 21.063], [3.496, 5.29, 17.064], [5.632, 5.307, 18.981], [3.938, 6.078, 20.864], [5.737, 10.272, 19.186], [0.328, 9.851, 17.225], [7.428, 8.799, 21.064], [9.178, 9.913, 21.349], [7.432, 6.08, 20.864], [9.179, 0.778, 22.822], [3.539, 6.696, 14.836], [2.436, 9.068, 17.527], [5.681, 9.916, 21.352], [7.438, 3.55, 21.056], [2.183, 3.22, 22.865], [4.161, 1.387, 18.793], [7.473, 10.284, 17.154], [2.179, 3.492, 17.386], [7.02, 7.828, 17.779], [0.434, 6.081, 20.862], [5.686, 4.666, 21.34], [5.682, 0.782, 22.828], [0.43, 7.323, 22.452], [9.17, 10.135, 19.206], [3.932, 7.324, 22.452], [1.061, 1.814, 16.75], [9.178, 8.468, 22.876], [0.248, 5.245, 13.964], [0.464, 0.93, 18.735], [4.21, 7.969, 17.917], [7.556, 6.102, 18.659], [0.432, 2.077, 22.446], [2.181, 6.024, 22.818], [3.936, 3.548, 21.054], [2.182, 0.778, 22.819], [0.43, 0.83, 20.862], [7.622, 2.434, 16.875], [7.58, 1.136, 18.709], [7.428, 7.324, 22.453], [1.839, 7.319, 18.352], [0.366, 5.998, 18.755], [2.181, 9.912, 21.347], [3.687, 8.675, 14.132], [5.674, 9.281, 17.311], [4.74, 5.376, 12.75], [9.143, 4.844, 19.259], [2.207, 4.87, 19.208], [9.314, 0.993, 15.224], [3.94, 0.83, 20.865], [2.182, 8.467, 22.875], [3.77, 6.233, 18.778], [2.156, 2.194, 18.972], [7.429, 0.83, 20.865], [0.434, 3.55, 21.052], [5.679, 8.471, 22.881], [2.186, 4.664, 21.34], [9.182, 6.026, 22.82], [5.684, 3.224, 22.867], [9.121, 5.743, 15.05], [7.64, 9.578, 14.32], [0.421, 4.677, 17.244], [6.115, 0.238, 14.273], [6.081, 3.94, 13.485], [9.165, 3.708, 17.503], [5.908, 3.643, 17.202], [9.386, 2.143, 18.709], [4.2, 0.38, 13.783], [9.218, 3.495, 15.093], [2.17, 9.364, 15.478], [1.878, 8.059, 9.498], [9.42, 7.478, 16.034], [7.832, 5.138, 16.964], [10.345, 9.43, 13.639], [0.28, 3.239, 13.506], [8.809, 7.312, 13.357], [2.104, 5.616, 13.418]]}, "structure_after_r2SCAN": {"cell_angstrom": [10.5, 10.5, 28.0], "elements": "O O Si O O O O O O Si Si O Si Si Si O O O Si O O O Si O O O Si Si O O Si O O O Si O Si O O Si O O O O O Si O Si O Si Si O O Si Si Si O O O O O Si O O O O Si Si O O O O Hf O O Hf Hf O O Hf O O O Hf O O O O O O O O O Hf O O O Hf Hf O O Hf O Hf O O Hf O Hf O Hf O O O Hf O Hf Hf O O O O O Hf Hf O Hf Hf Hf Hf O O O O O O Hf O O O O Hf O O Sc O O Mg Sc Mg Mg O O O O Mg O O O Sc O Sc", "tags": "011110111000001011111011111000010110111000100010011000110110111011010101211221211111222112112222112221111222212121111222221121121111112211222222111111111111111111", "positions_angstrom": [[4.499, 5.243, 7.944], [10.253, 2.144, 11.985], [4.185, 5.184, 15.321], [5.469, 9.046, 15.196], [4.783, 8.001, 12.343], [5.368, 9.921, 7.773], [5.671, 4.539, 15.282], [9.605, 0.459, 9.967], [0.499, 6.867, 8.922], [0.792, 3.009, 8.594], [7.914, 2.068, 6.32], [8.447, 5.785, 8.453], [2.76, 0.124, 5.579], [0.438, 2.083, 5.809], [9.48, 6.719, 9.348], [2.792, 8.955, 5.166], [7.206, 2.021, 14.278], [8.947, 8.313, 9.446], [8.497, 2.139, 15.241], [9.363, 6.089, 10.886], [1.924, 1.506, 13.894], [0.823, 3.657, 5.425], [5.421, 6.648, 11.754], [5.958, 1.22, 9.757], [8.651, 9.41, 11.81], [7.953, 2.381, 10.884], [2.684, 3.119, 10.92], [3.788, 9.513, 7.967], [1.086, 4.467, 7.875], [6.609, 2.054, 5.315], [2.963, 7.455, 5.997], [4.963, 6.35, 10.216], [4.731, 3.863, 5.689], [3.692, 4.134, 10.232], [4.877, 4.904, 9.48], [4.02, 1.155, 5.161], [1.239, 8.856, 12.415], [0.57, 8.93, 10.927], [7.018, 6.898, 11.656], [8.201, 5.135, 6.996], [9.337, 1.757, 5.566], [6.716, 5.608, 6.427], [1.868, 2.529, 9.67], [8.079, 3.522, 7.024], [2.84, 0.066, 7.199], [6.01, 0.874, 8.189], [6.172, 3.93, 9.657], [5.057, 2.26, 5.847], [9.622, 5.495, 6.226], [9.465, 1.986, 10.588], [6.395, 2.571, 10.569], [3.342, 8.028, 7.474], [1.396, 0.926, 5.119], [5.08, 5.308, 6.414], [3.107, 0.879, 12.913], [8.384, 6.244, 12.151], [7.493, 1.018, 7.51], [3.272, 1.79, 11.63], [2.996, 4.201, 14.798], [1.676, 6.366, 6.014], [1.961, 7.486, 12.764], [8.967, 8.927, 13.322], [9.916, 3.03, 9.43], [4.261, 6.503, 5.616], [3.264, 9.395, 9.47], [8.117, 4.982, 13.14], [0.707, 5.04, 6.363], [9.516, 9.43, 10.452], [0.707, 1.94, 7.391], [1.908, 3.967, 12.076], [5.08, 1.998, 7.46], [5.716, 2.727, 12.0], [9.52, 4.589, 21.18], [6.253, 2.267, 18.766], [4.357, 2.699, 17.137], [4.269, 2.002, 22.285], [7.769, 2.003, 22.287], [4.259, 10.429, 17.184], [6.018, 5.952, 22.66], [0.953, 0.296, 15.265], [2.429, 10.012, 19.059], [2.482, 9.884, 12.567], [9.676, 7.278, 18.632], [9.251, 8.721, 17.299], [0.765, 8.726, 20.904], [9.521, 3.147, 22.709], [4.268, 8.725, 20.901], [3.8, 5.225, 16.915], [5.971, 5.23, 18.793], [4.272, 6.003, 20.702], [6.05, 10.189, 19.03], [0.647, 9.8, 17.101], [7.763, 8.724, 20.902], [9.513, 9.838, 21.187], [7.766, 6.005, 20.702], [9.514, 0.703, 22.66], [3.791, 6.654, 14.706], [2.763, 8.992, 17.377], [6.016, 9.842, 21.19], [7.773, 3.475, 20.894], [2.518, 3.145, 22.703], [4.463, 1.299, 18.639], [7.781, 10.243, 17.013], [2.504, 3.42, 17.224], [7.353, 7.772, 17.628], [0.769, 6.006, 20.7], [6.021, 4.591, 21.178], [6.017, 0.706, 22.666], [0.765, 7.248, 22.29], [9.489, 10.072, 19.06], [4.267, 7.249, 22.29], [1.381, 1.749, 16.598], [9.512, 8.393, 22.714], [0.519, 5.188, 13.928], [0.787, 0.875, 18.577], [4.546, 7.899, 17.763], [7.897, 6.052, 18.497], [0.767, 2.002, 22.284], [2.516, 5.95, 22.656], [4.271, 3.474, 20.892], [2.517, 0.703, 22.657], [0.764, 0.754, 20.7], [7.89, 2.399, 16.756], [7.886, 1.08, 18.562], [7.763, 7.249, 22.291], [2.179, 7.248, 18.208], [0.702, 5.928, 18.59], [2.516, 9.837, 21.185], [3.946, 8.638, 13.992], [5.998, 9.211, 17.138], [5.072, 5.366, 12.681], [9.477, 4.771, 19.095], [2.534, 4.801, 19.055], [9.609, 0.948, 15.122], [4.274, 0.754, 20.703], [2.516, 8.392, 22.713], [4.095, 6.167, 18.614], [2.474, 2.132, 18.826], [7.764, 0.755, 20.703], [0.769, 3.475, 20.89], [6.014, 8.396, 22.719], [2.52, 4.589, 21.178], [9.517, 5.952, 22.658], [6.019, 3.149, 22.705], [9.388, 5.725, 14.965], [7.913, 9.526, 14.283], [0.76, 4.612, 17.082], [6.377, 0.194, 14.078], [6.363, 3.903, 13.401], [9.499, 3.647, 17.32], [6.181, 3.588, 17.096], [9.706, 2.075, 18.534], [4.442, 0.33, 13.624], [9.472, 3.44, 15.001], [2.45, 9.294, 15.35], [1.936, 8.031, 9.338], [9.77, 7.465, 15.9], [8.219, 5.137, 16.793], [10.609, 9.366, 13.536], [0.489, 3.176, 13.441], [9.069, 7.272, 13.27], [2.325, 5.564, 13.319]]}, "run_times": ["melt and quench of 2 cells with the learned potential PET-MAD, 64 runs (162 atoms): 2,001 to 4,975 s each on 4 vCPUs (AMD EPYC, Intel Xeon).", "r²SCAN relaxation, 128 runs (162 atoms): 108 to 693 s each on 16 vCPUs (AMD EPYC, Intel Xeon).", "HSE06 single point, 4 runs (162 atoms): 415 to 692 s each on 16 vCPUs (AMD EPYC)."]}